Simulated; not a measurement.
{"formula": "RuIr", "space_group": "P-6m2", "property": "Bader charges", "method": {"name": "r²SCAN, with Bader's analysis of the density", "program": "our DFT code", "known_error": "In our tests on over 100 crystals, our DFT code's and VASP's mean charges of an element differed by 0.01 e in the median, and by about 0.3 e at most, in perchlorates, where our DFT code's match a calculation with all the electrons."}, "notes": ["A Bader charge is not an oxidation state: in a salt it's usually smaller, and in an alloy it also counts how the atoms share the space.", "Our own script averages the atoms' charges, and gives any maximum of the density on a bond between two like atoms of a non-metal or metalloid to those atoms.", "Electrons between the atoms, as in an electride, count as an atom's unless the density has a maximum there.", "The values leave out spin–orbit coupling."], "values": {"mean_charges_e": {"Ru": 0.2, "Ir": -0.2}, "mean_basin_volumes_Å3": {"Ru": 13.0, "Ir": 14.7}}, "structure": {"cell": {"a": 2.721, "c": 4.322}, "sites": [["Ru", "1a", 0, 0, 0], ["Ir", "1d", "1/3", "2/3", 0.5]], "relaxed_in": "r²SCAN", "starting_structure": "a calculated one from the Materials Project"}, "ground_state": {"method": "r²SCAN", "program": "our DFT code", "energy_above_hull_meV_per_atom": 21, "magnetic_order": "none"}, "notes_on_the_results": {"notes": ["The remaining notes are on the crystal's structure and ground state.", "The crystal lies 21 meV per atom above another structure of this formula, one from our own calculations in space group Pmma."]}, "run_times": {"this_property": ["Our DFT code, r²SCAN single point with Bader charges (2 atoms, 8,640 k-points): 13 s on 4 vCPUs (Intel Xeon)."]}}